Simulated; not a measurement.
{"formula": "Ni5Ga2Te4", "space_group": "P-3m1", "property": "optical response and colour of a metal", "method": {"name": "r²SCAN+rVV10", "program": "dft", "known_error": "In our tests on 21 metals, its reflectance near 633 nm missed the measured one by 4 percentage points in the median, but by 19 to 28 in copper, TiN and AuAl₂, and in an earlier test by 38 in VN."}, "notes": ["The spectrum is that of independent particles, without local fields or spin–orbit coupling. The free electrons' damping isn't calculated, but taken as 0.1 eV. The transitions between bands are smeared by 0.1 eV, and their lifetimes, which would smooth peaks and dips, are left out.", "A reflectance is a flat surface's at normal incidence, and the colour is that of its mirror reflection in daylight. They and ε are means over polarisations. The film is free-standing and has that mean ε, and the sunlight is AM1.5G. The sphere is far smaller than the wavelength, and a value for a range is a mean over photon energy. The dip is the lowest clear local minimum from 390 to 750 nm, and its place is only rough.", "Local fields would change ε most for light polarised perpendicular to its layers.", "The lowest plasmon is taken as the first energy at which ε₁ rises through zero with an ε₂ under 2, or under 5 if that zero is sharp. The strongest peak of energy loss can lie far higher. Over 8 eV ε₁ often grazes zero, so the plasmon can be many eV wide, and another zero could have counted. Its energy hasn't been tested against measurement."], "structure": {"cell": {"a": 3.814, "c": 15.4}, "sites": [["Ni", "1a", 0, 0, 0], ["Ni", "2c", 0, 0, 0.1703], ["Ni", "2c", 0, 0, 0.3284], ["Ga", "2d", "1/3", "2/3", 0.254], ["Te", "2d", "1/3", "2/3", 0.593], ["Te", "2d", "1/3", "2/3", 0.9081]], "relaxed_in": "r²SCAN+rVV10", "starting_structure": "a calculated one from the Materials Project"}, "values": {"unscreened_plasma_energy_of_free_electrons_eV": 4.46, "least_unscreened_plasma_energy_over_polarisations_eV": 2.91, "polarisation_of_plasmon_and_onset": "across c", "lowest_plasmon_eV": 17.63, "interband_onset_eV": null, "reflectance_percent": {"450 nm": 51, "550 nm": 49, "633 nm": 51, "650 nm": 53}, "permittivity_at_633_nm": {"ε1": -2.6, "ε2": 13}, "dip_in_reflectance": {"wavelength_nm": 510, "reflectance_percent": 47}, "interband_ε2": {"0.5 eV": 106, "0.75 eV": 51, "1 eV": 39, "1.25 eV": 26, "1.5 eV": 19, "2 eV": 13, "3 eV": 15, "5 eV": 6.7}, "plasmonic_quality_−ε1/ε2_at_633_nm": 0.2, "colour_CIELAB": {"L*": 75, "a*": 3, "b*": -2, "C*": 3}, "sunlight_absorbed_by_an_opaque_piece_percent": 38, "daylight_through_a_10_nm_film_percent": 31, "width_of_hyperbolic_range_eV": 0.0, "absorption_of_a_small_sphere_in_water_um2_per_um3": {"400 to 700 nm": 17, "700 to 1350 nm": 5.5}, "mean_interband_ε2_from_800_to_2500_nm": 43}, "ground_state": {"method": "r²SCAN+rVV10", "program": "dft", "energy_above_hull_meV_per_atom": 74, "magnetic_order": "none"}, "notes_on_the_results": {"notes": ["The free electrons' plasma energy is 4.46 eV (5.1 across c and 2.9 along c). The plasmon is given for light polarised across c, where the crystal conducts best. That polarisation's ε₁ first rises through zero at 2.32 eV, but with an ε₂ of 15 that is too damped to count as a plasmon. The lowest zero that is sharp, or has little loss, is the plasmon at 17.63 eV.", "Up to 8 eV, the mean ε₂ of the transitions between bands has a local peak of 16 at 2.7 eV. For light polarised across c, the ε₂ of the transitions between bands is already over 1 at 0.3 eV, the lowest energy that is looked at, so no onset is given. A clear window, in which it stays under 1 just above the plasmon, is looked for only where the plasmon lies under 5 eV.", "At 633 nm, depending on the polarisation, it reflects 54% across c and 45% along c, a contrast of 9 points.", "The absorption of a small sphere of it in water has no strong, clear peak between 0.5 and 5 eV, but rises to 73 μm² per μm³ by 5 eV. The sphere's plasmon needs ε₁ near −3.5 and a small ε₂.", "From 2.60 eV to 3.46 eV, ε₁ is negative for one polarisation and positive for another, and that is the widest of several such stretches. But to count as hyperbolic it has to be larger in size than ε₂ in both, and no such range is 0.05 eV wide. Within that stretch it comes nearest at 2.82 eV, where ε is −3.3 + 17i across c and 2.4 + 13i along c."]}, "run_times": {"this_property": ["r²SCAN+rVV10 single point with independent-particle optics (11 atoms, 432 k-points, 176 bands, k·p interpolation between the k-points): 6.2 min on 4 vCPUs (Intel Xeon)."]}}